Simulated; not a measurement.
{"formula": "SrVO3", "space_group": "I4/mcm", "property": "phonon spectrum", "method": {"name": "harmonic phonons by finite displacements in r²SCAN+U", "program": "The DFT code for the forces and phonopy 4.13 for the interpolation, with our own scripts for the force constants and sums", "known_error": "In our tests on crystals that r²SCAN makes magnetic metals, the highest optical frequency at Γ, without any longitudinal shift, was typically 4% from the measured one and at worst 19% (12 crystals), but it gave a stable ferromagnet (hcp Co) a large imaginary mode in two programs."}, "notes": ["The force constants are from frozen waves at 6 distinct wavevectors, on a superlattice that is at least 10 Å across.", "The k-mesh stands for a supercell 43 Å across, and not the 48 or more that we aim at in a metal, to keep within our limits on one calculation's memory and time.", "Its magnetic state has less symmetry than its space group, as has any distortion that comes with it, which can split modes, and where it makes two kinds of one named point, the softer is listed.", "The electrons are smeared by 0.15 eV, which weakens any anomaly that comes from the Fermi surface.", "The sums over the modes are given whether or not the crystal survives to each temperature, and leave out anharmonicity, thermal expansion, the electrons' part and the spins' part.", "The k-points can move a metal's low modes far: in our tests a denser mesh raised one by half in one metal, and made a large imaginary one real in another.", "The spectrum is that of this magnetic state, and weak moments that the real metal lacks could hide an instability.", "An instability that the Fermi surface causes between the calculated wavevectors could be missed, as could a weak one to a uniform strain.", "The Debye temperature is that of a Debye spectrum with the same mean frequency, and can lie far from the usual one, which rests on the sound waves.", "Wavevectors q are in the reciprocal axes of the conventional cell.", "The remaining notes are on the crystal's structure and ground state.", "r²SCAN+U can choose the wrong magnetic order, or give one to a crystal that really has none.", "A U can give moments to a compound with one d electron that really has none, as it does the metal SrVO₃, and VO₂, whose ions really pair.", "With a U, an order of the d orbitals can distort a crystal far more than it really does."], "caution": "Some of these results are doubtful; see the notes after them.", "structure": {"cell": {"a": 5.403, "c": 7.871}, "sites": [["Sr", "4a", 0, 0, 0.25], ["V", "4d", 0, 0.5, 0], ["O", "4b", 0, 0.5, 0.25], ["O", "8h", 0.2416, 0.7416, 0]], "relaxed_in": "r²SCAN+U (U = 1 eV on V)", "starting_structure": "a calculated one from the Open Quantum Materials Database"}, "values": {"has_imaginary_modes": false, "highest_frequency_cm-1": 761, "optical_frequencies_at_gamma_cm-1": [53, 81, 81, 144, 147, 147, 154, 154, 166, 214, 214, 278, 305, 305, 318, 376, 418, 418, 418, 418, 458, 498, 531, 536, 568, 568, 746], "frequencies_at_zone_boundary_cm-1": {"q = (0, 0, 1)": [83, 112, 112, 118, 125, 125, 163, 174, 174, 184, 202, 202, 262, 290, 290, 297, 298, 319, 320, 320, 456, 456, 468, 473, 477, 535, 555, 555, 608, 732], "q = (1/2, 0, 1/2)": [104, 108, 114, 114, 123, 123, 185, 187, 189, 189, 221, 222, 242, 243, 318, 319, 327, 329, 362, 364, 388, 389, 469, 470, 529, 529, 557, 557, 712, 713], "q = (1/2, 1/2, 0)": [112, 113, 119, 119, 120, 120, 148, 171, 172, 180, 251, 283, 288, 297, 299, 312, 320, 330, 336, 346, 442, 451, 454, 460, 509, 536, 550, 574, 673, 693]}, "dispersion_cm-1": {"(ζ, 0, 0)": {"ζ = 0": [0, 0, 0, 53, 81, 81, 144, 147, 147, 154, 154, 166, 214, 214, 278, 305, 305, 318, 376, 418, 418, 418, 418, 458, 498, 531, 536, 568, 568, 746], "ζ = 1/2*": [93, 98, 112, 126, 130, 136, 164, 187, 190, 193, 199, 236, 252, 267, 289, 310, 318, 342, 343, 362, 365, 434, 464, 483, 517, 533, 551, 564, 693, 734], "ζ = 1": [83, 112, 112, 118, 125, 125, 163, 174, 174, 184, 202, 202, 262, 290, 290, 297, 298, 319, 320, 320, 456, 456, 468, 473, 477, 535, 555, 555, 608, 732]}, "(ζ, ζ, 0)": {"ζ = 0": [0, 0, 0, 53, 81, 81, 144, 147, 147, 154, 154, 166, 214, 214, 278, 305, 305, 318, 376, 418, 418, 418, 418, 458, 498, 531, 536, 568, 568, 746], "ζ = 1/4": [80, 83, 93, 131, 132, 132, 135, 162, 170, 179, 183, 227, 254, 276, 299, 316, 319, 320, 350, 360, 398, 440, 457, 459, 522, 533, 537, 558, 649, 733], "ζ = 1/2": [112, 113, 119, 119, 120, 120, 148, 171, 172, 180, 251, 283, 288, 297, 299, 312, 320, 330, 336, 346, 442, 451, 454, 460, 509, 536, 550, 574, 673, 693]}, "(0, 0, ζ)": {"ζ = 0": [0, 0, 0, 53, 81, 81, 144, 147, 147, 154, 154, 166, 214, 214, 278, 305, 305, 318, 376, 418, 418, 418, 418, 458, 498, 531, 536, 568, 568, 746], "ζ = 1/2*": [66, 76, 79, 117, 131, 137, 137, 159, 159, 178, 179, 209, 220, 220, 288, 303, 303, 323, 365, 365, 425, 454, 455, 468, 488, 501, 561, 561, 575, 740], "ζ = 1": [83, 112, 112, 118, 125, 125, 163, 174, 174, 184, 202, 202, 262, 290, 290, 297, 298, 319, 320, 320, 456, 456, 468, 473, 477, 535, 555, 555, 608, 732]}}, "density_of_states": {"bin_width_cm-1": 40, "percent_of_modes": [0, 1, 10, 12, 9, 7, 7, 9, 9, 5, 4, 5, 5, 7, 3, 1, 1, 2, 2, 0]}, "mean_frequency_cm-1": 320, "mean_frequency_by_element_cm-1": {"Sr": 131, "V": 305, "O": 389}, "debye_temperature_of_the_mean_frequency_K": 615, "widest_gap_cm-1": 0, "zero_point_energy_meV_per_atom": 59.6, "vibrational_free_energy_meV_per_atom": {"50 K": 59, "100 K": 58, "200 K": 48, "298 K": 30, "600 K": -62, "1000 K": -240}, "vibrational_entropy_J_per_K_mol_atoms": {"50 K": 1.2, "100 K": 5.0, "200 K": 13.7, "298 K": 21.0, "600 K": 36.4, "1000 K": 48.7}, "isochoric_heat_capacity_J_per_K_mol_atoms": {"50 K": 3.0, "100 K": 8.7, "200 K": 16.3, "298 K": 20.0, "600 K": 23.5, "1000 K": 24.4}, "isochoric_specific_heat_at_298_K_J_per_g_K": 0.536, "mean_on_site_force_constant_N_per_m": {"Sr": 101, "V": 326, "O": 169}, "rms_displacement_along_one_axis_at_298_K_Å": null, "rms_displacement_along_one_axis_at_0_K_Å": null, "rms_displacement_by_axis_at_298_K_Å": null}, "ground_state": {"method": "r²SCAN+U", "program": "dft", "energy_above_hull_meV_per_atom": 0, "magnetic_order": "antiferromagnetic"}, "notes_on_the_results": {"notes": ["No mode is imaginary at the wavevectors that were calculated. Between them the interpolation dips to 66i cm⁻¹ in a few modes, which is probably its own error. Calculated directly at q = (1/4, 1/4, 0), where it gave 66i, the lowest mode is 80 cm⁻¹.", "The zone's boundary is listed only where a wave doubles the cell. The softest mode there has 100% of its kinetic energy on O, and moves the atoms mostly perpendicular to c. O moves furthest.", "The spectrum has no gap wider than 6 cm⁻¹.", "The displacements are unsettled and may be far off, and the sums at 50 to 200 K are less sure than the rest, since they rest on the longest waves, which the interpolation makes too soft.", "It's calculated as a metal, without LO–TO splitting, so if the real crystal has a gap, the top of each band of modes may be too low.", "The forces are those of its calculated antiferromagnetic order at 0 K.", "Its d or f orbitals are ordered, and how its modes split depends on which of their states the search found.", "The dispersion's lines are in the reciprocal axes of the conventional cell, and run from Γ up to the wave that doubles the primitive cell. A point with * is interpolated, which is least sure for the lowest branches, and can make a real mode imaginary. The moments make some equivalent directions unlike. Each line is only one of those, and its indices don't say which. Here the interpolation may well make the lowest modes too soft.", "The remaining notes are on the crystal's structure and ground state.", "The crystal's relaxation began in space group C2/m with 10 atoms in the primitive cell, and ended within 0.03 Å of the higher symmetry of space group I4/mcm."]}, "run_times": {"this_property": ["r²SCAN+U single point, 91 runs (spin-polarised): from 28 s (20 atoms, 256 k-points) to 6.7 min (40 atoms, 128 k-points) on 16 vCPUs (AMD EPYC), summing to 5.1 h.", "r²SCAN+U single point, 9 runs (80 atoms, 100 k-points, spin-polarised): 7.0 to 19 min each on 32 vCPUs, summing to 1.9 h.", "phonopy, phonon spectrum and thermal properties from given force constants (10 atoms): 3 s on 4 vCPUs (AMD EPYC).", "phonopy, phonon density of states from given force constants (10 atoms): 2 s on 4 vCPUs (AMD EPYC).", "phonopy, phonon dispersion from given force constants (10 atoms): 2 s on 4 vCPUs (AMD EPYC).", "Together these used 142 vCPU-hours."]}}